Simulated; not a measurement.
{"formula": "Fe2Pd6Cu", "space_group": "Fmmm", "property": "orbital make-up of the electronic states", "method": {"name": "r²SCAN, with Löwdin's projections of the states", "program": "our DFT code", "known_error": "In our tests on 61 crystals, our DFT code and VASP agreed within 0.05 eV on a centre and 1 point on a share nine times in ten, but another choice of orbitals often changes a share by 10 to 60% of itself, and typically moves a centre by 0.1 eV, or by 0.3 for an early metal's d and 0.7 for a metal's p."}, "notes": ["Our DFT code projects the states on free atoms' orbitals, made orthogonal by Löwdin's method, and our own script averages over energy, so counts and shares are approximate.", "A shell's centre is the mean energy of the middle 80% of its filled states, over all its element's atoms, and its marks are the means around their 10% and 90% points. Its count includes its share of the bonds, so a formally empty shell has one too.", "Energies are from the Fermi level, and states are counted down to −12 eV. A shell may have gaps between its marks, so its centre is a mean and needn't be a level. Weight in a distant band can pull a mark far out, and the centre too.", "Densities of states are of both spins, and are converged to about 5%, except beside narrow peaks and in dips. Those at the Fermi level are averaged over about 0.1 eV, so beside a steep edge they take in its tail.", "The rest of the states lies in shells that aren't named, such as most elements' outer s, or in no orbital, as between the atoms. Most metals' empty p shells aren't projected on, so their neighbours' counts and shares take in part of that weight.", "The remaining notes are on the crystal's structure and ground state.", "r²SCAN can give a metal moments that are too large, or that the real one lacks, and can choose the wrong order."], "structure": {"cell": {"a": 3.986, "b": 10.681, "c": 11.931}, "sites": [["Fe", "8i", 0, 0, 0.3409], ["Pd", "8h", 0, 0.3406, 0], ["Pd", "16m", 0, 0.1536, 0.1688], ["Cu", "4a", 0, 0, 0]], "relaxed_in": "r²SCAN", "starting_structure": "a calculated one from the Alexandria database"}, "values": {"filled_shells": {"Fe 3d": {"electrons_per_atom": 6.3, "centre_eV": -4.14, "lower_mark_eV": -5.7, "upper_mark_eV": -1.5}, "Pd 4d": {"electrons_per_atom": 9.4, "centre_eV": -3.0, "lower_mark_eV": -5.0, "upper_mark_eV": -1.1}, "Cu 3d": {"electrons_per_atom": 9.7, "centre_eV": -2.63, "lower_mark_eV": -4.3, "upper_mark_eV": -1.4}}, "states_at_the_fermi_level_per_eV_per_atom": 0.55, "mean_states_per_eV_per_atom_in_ranges_from_the_fermi_level": {"−1.5 to 0 eV": 1.04, "−0.3 to 0 eV": 0.43, "0 to 0.3 eV": 0.63, "0 to 1.5 eV": 0.78}, "shares_at_the_fermi_level_percent": {"Fe 3d": 38, "Pd 4d": 37, "Cu 3d": 3, "the rest": 22}, "states_at_the_fermi_level_per_eV_per_atom_of_its_element": {"Fe 3d": 0.93, "Pd 4d": 0.31, "Cu 3d": 0.16}}, "ground_state": {"method": "r²SCAN", "program": "our DFT code", "energy_above_hull_meV_per_atom": 0, "magnetic_order": "ferromagnetic"}, "notes_on_the_results": {"notes": ["Within 1.5 eV of the Fermi level the density of states, per eV and atom and averaged over about 0.1 eV, is highest (1.91) at −1.45 eV. Within 1.5 eV of the Fermi level it is lowest (0.42) at −0.15 eV."]}, "run_times": {"this_property": ["Our DFT code, r²SCAN single point with density of states (9 atoms, 10×10×10 k-mesh, 18×18×18 k-mesh for the density of states, spin-polarised): 2.6 min on 16 vCPUs (AMD EPYC)."]}}